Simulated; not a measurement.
{"formula": "CaAl2O4", "space_group": "Pnma", "property": "lattice thermal conductivity", "of": {"temperature_K": 300}, "method": {"name": "the phonons' Boltzmann equation with three-phonon, four-phonon and isotope scattering, and wave-like tunnelling between branches, on forces from r²SCAN", "program": "The DFT code, phono3py 4.13 and FourPhonon 1.3, with our own scripts for the force constants", "known_error": "In our test of r²SCAN near 300 K on 44 crystals that are bonded in three dimensions, it lay typically 13% above single crystals' measured values and 50% above polycrystals', and one in ten was off by a factor of 2."}, "notes": ["The crystal is taken as perfectly ordered, and any mixing of its elements on one kind of site, as in a solid solution, would usually lower the conductivity, and greatly if their masses differ widely.", "The conductivity is a mean over directions, for the perfect lattice as it is at 0 K, whether or not that survives to this temperature.", "The force constants were fitted to the forces in 50 randomly displaced supercells, with Born charges found by perturbation theory with r²SCAN.", "The strongest bonds set the cubic forces' share, which says little of a loosely held atom.", "The carriers' medians are weighted by the heat that each mode carries, and that of the free path needn't be the product of the other two. These medians follow whichever modes still carry the heat, so more scattering can raise them.", "The carriers' speed along a direction is only its part that way, and the figures that name no direction are of the mean.", "Branches are counted from the lowest at each wavevector.", "The phonons' mesh has 195 wavevectors, and a listed mode's share of the heat is that of all its equivalent wavevectors together. The modes nearest Γ also stand for the longer waves that the mesh misses, so their shares, and those of the lowest frequencies, depend on the mesh.", "Tunnelling between branches is in the conductivity, and is left out of the shares of the heat and of the medians.", "The grains' walls are taken to scatter every phonon. The values by axis within one grain have the bulk crystal's tunnelling.", "An element's sites are numbered in the order in which the structure lists them.", "Wavevectors q are in the reciprocal axes of the conventional cell.", "The remaining notes are on the crystal's structure and ground state.", "The measured crystal that matches it was made under high pressure, and may be only metastable at normal pressure.", "A real form can lie above another if it is made at high pressure or temperature. DFT can also misrank two forms, as r²SCAN puts rutile above anatase, and hcp Co above bcc.", "The gap in r²SCAN is typically 20 to 30% too narrow, by our tests."], "caution": "The crystal's structure or ground state is in some doubt; see the notes after the results.", "values": {"conductivity_W_per_m_K": 14, "conductivity_by_axis_W_per_m_K": {"a": 11, "b": 22, "c": 9.7}, "isotopically_pure_conductivity_W_per_m_K": 14, "conductivity_in_100_nm_grains_W_per_m_K": 11, "conductivity_by_axis_within_one_100_nm_grain_W_per_m_K": {"a": 7.4, "b": 18, "c": 6.6}, "frequency_below_which_heat_is_carried_in_100_nm_grains_cm-1": {"50%": 191, "90%": 365}, "percent_of_heat_by_the_lowest_three_branches_in_100_nm_grains": 35, "lattice_thermal_diffusivity_mm2_per_s": 4.7, "isochoric_heat_capacity_MJ_per_m3_K": 3.05, "heat_carriers": {"median_free_path_nm": 20, "median_speed_km_per_s": 5.0, "median_lifetime_ps": 3.8, "percent_of_heat_capacity_that_carries_half_the_heat": 1.7}, "heat_carriers_along_the_best_direction": {"median_speed_km_per_s": 3.4, "median_lifetime_ps": 2.9, "percent_of_heat_capacity_that_carries_half_the_heat": 3.4}, "heat_carriers_along_the_worst_direction": {"median_speed_km_per_s": 4.5, "median_lifetime_ps": 5.8, "percent_of_heat_capacity_that_carries_half_the_heat": 0.33}, "frequency_below_which_heat_is_carried_cm-1": {"50%": 152, "90%": 345}, "percent_of_heat_by_frequency_cm-1": {"0 to 50": 5, "50 to 100": 24, "100 to 150": 19, "150 to 200": 15, "200 to 250": 8, "250 to 300": 11, "300 to 350": 10, "350 to 400": 4, "400 to 450": 2, "over 450": 3}, "percent_of_heat_by_branch": {"1": 15, "2": 18, "3": 13, "4": 4, "5": 7, "6": 2, "7 to 84": 41}, "modes_that_carry_the_most_heat": [{"branch": 3, "at": "q = (0, 1/13, 0)", "equivalent_wavevectors": 2, "frequency_cm-1": 94, "speed_km_per_s": 10, "lifetime_ps": 14, "percent_of_heat": 3.2}, {"branch": 3, "at": "q = (1/5, 1/13, 0)", "equivalent_wavevectors": 4, "frequency_cm-1": 112, "speed_km_per_s": 9.5, "lifetime_ps": 8.3, "percent_of_heat": 2.6}, {"branch": 3, "at": "q = (0, 0, 1/3)", "equivalent_wavevectors": 2, "frequency_cm-1": 103, "speed_km_per_s": 8.4, "lifetime_ps": 12, "percent_of_heat": 2.4}, {"branch": 3, "at": "q = (1/5, 0, 0)", "equivalent_wavevectors": 2, "frequency_cm-1": 72, "speed_km_per_s": 9.4, "lifetime_ps": 15, "percent_of_heat": 2.2}, {"branch": 5, "at": "q = (1/5, 1/13, 1/3)", "equivalent_wavevectors": 8, "frequency_cm-1": 152, "speed_km_per_s": 8.2, "lifetime_ps": 4.6, "percent_of_heat": 2.1}, {"branch": 2, "at": "q = (1/5, 0, 0)", "equivalent_wavevectors": 2, "frequency_cm-1": 45, "speed_km_per_s": 5.9, "lifetime_ps": 36, "percent_of_heat": 2.1}, {"branch": 2, "at": "q = (1/5, 1/13, 1/3)", "equivalent_wavevectors": 8, "frequency_cm-1": 98, "speed_km_per_s": 6.0, "lifetime_ps": 8.3, "percent_of_heat": 2.1}, {"branch": 2, "at": "q = (0, 0, 1/3)", "equivalent_wavevectors": 2, "frequency_cm-1": 63, "speed_km_per_s": 5.7, "lifetime_ps": 20, "percent_of_heat": 1.8}], "heat_capacity_weighted_anharmonic_linewidth_percent_of_frequency": 1.0, "cubic_forces_at_classical_thermal_displacements_percent_of_harmonic": 11, "four_phonon_percent_of_heat_carrying_phonons_scattering": 3, "tunnelling_percent_of_conductivity": 5}, "structure": {"cell": {"a": 8.907, "b": 2.867, "c": 10.314}, "sites": [["Ca", "4c", 0.2421, 0.25, 0.1559], ["Al", "4c", 0.0617, 0.25, 0.3891], ["Al", "4c", 0.0814, 0.25, 0.8973], ["O", "4c", 0.0774, 0.25, 0.5719], ["O", "4c", 0.2968, 0.25, 0.8466], ["O", "4c", 0.3857, 0.25, 0.5196], ["O", "4c", 0.4738, 0.25, 0.2845]], "relaxed_in": "r²SCAN", "starting_structure": "a measured one from the Crystallography Open Database"}, "ground_state": {"method": "r²SCAN", "program": "dft", "energy_above_hull_meV_per_atom": 32, "magnetic_order": "none"}, "notes_on_the_results": {"notes": ["The conductivity would be 4% higher without four-phonon scattering, and 1% lower in the relaxation-time approximation.", "Our own correction for the longest sound waves, which phono3py's mesh samples poorly, gives 13% of the conductivity.", "Tunnelling isn't calculated again for the mean values without four-phonon scattering, with one isotope of each element and in grains, but is held at 0.76 W/(m K).", "By the fitted force constants, the lowest optical mode at Γ is 148 cm⁻¹, moving the atoms mostly along b, with 48% of its kinetic energy on Ca, 29% on Al (27% on Al1) and 24% on O (16% on O1); and the lowest mode of the waves that double the cell, at q = (0, 0, 1/2), is 92 cm⁻¹, moving the atoms mostly along b, with 36% of its kinetic energy on O (10% on O1), 33% on Al (18% on Al1 and 14% on Al2) and 31% on Ca.", "A separate calculation of its harmonic spectrum, by frozen waves, found no imaginary mode at its own wavevectors.", "The remaining notes are on the crystal's structure and ground state.", "The crystal lies 32 meV per atom above another structure of this formula, one from the Materials Project in space group P2_1/m."]}, "run_times": {"this_property": ["Drawing of randomly displaced supercells: 2 s on 4 vCPUs (Intel Xeon).", "r²SCAN single point, 54 runs: from 7 s (84 atoms, 2×2×2 k-mesh) to 34 s (140 atoms, 2×2×2 k-mesh) on 16 vCPUs (AMD EPYC), summing to 14 min.", "r²SCAN DFPT permittivity and Born charges with their ground state (28 atoms, 40 k-points, further k-points of its own for the field's response): 14 s on 16 vCPUs (AMD EPYC).", "phono3py and FourPhonon, phonon Boltzmann transport with three-phonon scattering and randomly sampled four-phonon processes, after a fit of force constants to given forces (28 atoms, 195 three-phonon q-points): 7.0 min on 16 vCPUs (AMD EPYC).", "Together these used 5.7 vCPU-hours."]}}